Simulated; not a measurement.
{"formula": "Cs3UCl6", "space_group": "P2_1/c", "property": "effective masses", "method": {"name": "r²SCAN+U without spin–orbit coupling or phonons, as the bare bands' conductivity masses, averaged over each edge's carriers at 300 K", "program": "The DFT code and BoltzTraP2 26.3.1"}, "notes": ["A carrier's mass is the harmonic mean over directions.", "The distance to the next band is the least at one k-point, among the states within 0.1 eV of the edge.", "A density-of-states mass is that of one band with both spins which would hold as many carriers.", "The moments are held in their order, which a real crystal may have lost at 300 K. Another order, even of nearly the same energy, can halve or double a heavy mass.", "Values are capped at 50 mₑ. A heavier mass is only rough, and the interpolation's noise can make it far too light.", "These masses can depend strongly on the U, and with the same U two codes differed by a quarter in one of our tests. Real carriers in such a crystal may hop as small polarons, which are left out.", "In reality an actinide's 5f bands are much changed by spin–orbit coupling and by correlation, which are left out, so the figures for any edge that is made of them are only a rough guide.", "The remaining notes are on the crystal's structure and ground state.", "The ground state's moments on uranium are the spins alone, without the orbital moments that spin–orbit coupling brings. The real moments on uranium, and their order, may be quite different, or they may vanish.", "In our tests on UO₂, CeO₂ and CeF₃, the gap in r²SCAN+U was about 1 to 3 eV too narrow (against the measured gaps in Chen and Kaltsoyannis, J. Phys. Chem. C 126, 11426, 2022; Lukens et al., Chemical Science, 2023; and Itoh et al., Journal of Luminescence, 2009).", "With spin–orbit coupling a gap in r²SCAN+U is usually too narrow, so it needn't be nearer the real one than the gap without.", "r²SCAN+U can choose the wrong magnetic order, or give one to a crystal that really has none."], "caution": "Some of these results are doubtful; see the notes after them.", "values": {"electron_mass_mₑ": 0.66, "electron_masses_by_direction_mₑ": {"at 3° from c": 0.63, "at 3° from the normal to the bc plane": 0.67, "along b": 0.68}, "electron_density_of_states_mass_mₑ": 0.39, "effective_density_of_conduction_states_at_300_K_per_cm3": 6.1e+18, "conduction_bottom_at": "Γ", "distance_to_the_next_conduction_band_of_its_spin_eV": 0.12, "distance_to_the_conduction_bottom_of_the_other_spin_eV": 0.06, "hole_mass_mₑ": "over 50", "hole_masses_by_direction_mₑ": {"at 24° from [101]": "over 50", "along b": "over 50", "at 10° from [10−1]": "over 50"}, "hole_density_of_states_mass_mₑ": 35, "effective_density_of_valence_states_at_300_K_per_cm3": 5.3e+21, "valence_top_at": "Γ", "distance_to_the_next_valence_band_of_its_spin_eV": 0.0, "distance_to_the_valence_top_of_the_other_spin_eV": "over 3"}, "structure": {"cell": {"a": 8.092, "b": 8.671, "c": 13.822, "beta": 123.63}, "sites": [["Cs", "2a", 0, 0, 0], ["Cs", "4e", 0.2161, 0.0687, 0.7433], ["U", "2d", 0.5, 0, 0.5], ["Cl", "4e", 0.175, 0.1729, 0.453], ["Cl", "4e", 0.2623, 0.7366, 0.4266], ["Cl", "4e", 0.3973, 0.0571, 0.276]], "relaxed_in": "r²SCAN+U (U = 1 eV on uranium)", "starting_structure": "a calculated one from the Alexandria database"}, "ground_state": {"method": "r²SCAN+U", "program": "dft", "energy_above_hull_meV_per_atom": 16, "magnetic_order": "ferromagnetic", "kind_of_order_is_decided_in_this_method": false}, "notes_on_the_results": {"notes": ["Holes, whose edge lies at Γ: 950 mₑ at 24° from [101], 1400 along b and 1600 at 10° from [10−1], with a harmonic mean of 1200. Their density-of-states mass, that of one band with both spins which would hold as many carriers as all their valleys do, is 35.4 mₑ. Three bands of one spin meet at the edge, to within 5 meV. The other spin's edge lies about 3.36 eV lower.", "The interpolation failed our checks on a uniform k-mesh of 72 points, so these masses are from one of 200, with any finer points near the band edges.", "A check of the slopes at some points suggests that the interpolation makes the holes about 10% too heavy.", "The remaining notes are on the crystal's structure and ground state.", "The crystal lies 16 meV per atom above another structure of this formula, one built by analogy with a form of Cs₃PrCl₆, in space group C2/c.", "The magnetic order is undecided, since the lowest states are too close to rank with confidence. The spins lie 8.1 Å or more apart and hardly couple, so they would be paramagnetic at all but the lowest temperatures."], "on_the_method": {"known_error": "We have no test on magnets or on bands as narrow as its holes', whose masses depend strongly on the functional and the U, and whose real carriers often hop as small polarons."}}, "run_times": {"this_property": ["r²SCAN+U single point with band energies, 10 runs (20 atoms, 60 k-points, spin-polarised): from 96 s (bands at 25 k-points) to 13 min (bands at 155 k-points) on 16 vCPUs (Intel Xeon), summing to 68 min.", "BoltzTraP2, band interpolation and Boltzmann transport, 2 runs (20 atoms, 18 bands): 5 s (240 irreducible k-points) and 10 s (645 irreducible k-points) on 4 vCPUs (AMD EPYC).", "Together these used 18 vCPU-hours."]}}